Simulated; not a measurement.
{"formula": "AgBSe2", "space_group": "P2_1", "property": "Bader charges", "method": {"name": "r²SCAN+rVV10, with Bader's analysis of the density", "program": "our DFT code", "known_error": "In our tests on over 100 crystals, our DFT code's and VASP's mean charges of an element differed by 0.01 e in the median, and by about 0.3 e at most, in perchlorates, where our DFT code's match a calculation with all the electrons."}, "notes": ["A Bader charge is not an oxidation state: in a salt it's usually smaller, and in an alloy it also counts how the atoms share the space.", "Our own script averages the atoms' charges, and gives any maximum of the density on a bond between two like atoms of a non-metal or metalloid to those atoms.", "The remaining notes are on the crystal's structure and ground state.", "r²SCAN+rVV10 puts Cu's and Ag's filled d levels too high, so such a compound's gap is typically 0.6 to 1.1 eV too narrow, and can close."], "caution": "The crystal's structure or ground state is in some doubt; see the notes after the results.", "structure": {"cell": {"a": 5.525, "b": 4.238, "c": 7.32, "beta": 94.06}, "sites": [["Ag", "2a", 0.0742, 0, 0.1395], ["B", "2a", 0.0904, 0.8526, 0.6363], ["Se", "2a", 0.2084, 0.6208, 0.4152], ["Se", "2a", 0.3079, 0.8602, 0.8522]], "relaxed_in": "r²SCAN+rVV10", "starting_structure": "a calculated one from the Alexandria database"}, "values": {"mean_charges_e": {"Ag": 0.32, "B": 0.8, "Se": -0.56}, "mean_basin_volumes_Å3": {"Ag": 20.3, "B": 7.5, "Se": 28.8}}, "ground_state": {"method": "r²SCAN+rVV10", "program": "our DFT code", "energy_above_hull_meV_per_atom": 104, "magnetic_order": "none"}, "notes_on_the_results": {"notes": ["The remaining notes are on the crystal's structure and ground state.", "Another structure of this formula, one built by analogy with a form of CuBSe₂, in space group I-42d, lies 58 meV per atom below the crystal."]}, "run_times": {"this_property": ["Our DFT code, r²SCAN+rVV10 single point with Bader charges (8 atoms, 240 k-points): 20 s on 4 vCPUs (AMD EPYC)."]}}